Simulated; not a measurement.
{"material": "monolayer SnSe₂ on 1T-TaSe₂", "family": "contacts to monolayer semiconductors", "design": {"channel": "SnSe2", "contact": "1T-TaSe2", "face": null}, "system": "monolayer SnSe₂ on 1T-TaSe₂", "channel": "SnSe₂", "contact": "1T-TaSe₂", "contact_structure": "1T", "contact_face": "(0001)", "method": "One unstrained sheet on a slab of the contact, relaxed in r²SCAN+rVV10 by our DFT code, with 0.1 eV of Gaussian smearing, from a structure that the learned potential PET-MAD had chosen and relaxed. The Fermi level and the electrostatic potential are from r²SCAN+rVV10 single points in our DFT code. The work of separation is from r²SCAN+rVV10 single points on the whole and its two parts, in our DFT code. The free sheet's HSE06 band edges, from our DFT code, with corrections for spin–orbit coupling and the k-mesh from r²SCAN+rVV10 in VASP 6.6.1 (our patched build), are placed by the electrostatic potential at the sheet's innermost atoms. The values are the cells' weighted mean. The contact's top face has distorted and its underside hasn't, so the change in the vacuum level is counted from that top face, with the sheet removed and the contact's atoms left in place. That face's work function is from a single point on each bare slab, in r²SCAN+rVV10 in our DFT code, and wasn't checked against experiment.", "check_against_measurements": {"summary": "Against published spectra of 18 monolayers on clean conductors (such as those of Bruix et al.), hole barriers were 0.20 eV off (root mean square, and 0.64 at worst), and the change from one channel to another 0.13 eV off, while three monolayer transistors' electron barriers (Xing et al. and Liu et al.) were 0.16 to 0.63 eV under the calculated ones. The change from one contact to another is much less sure: in those spectra it was 0.23 eV off, no better than predicting no change (0.20), and in devices, mostly of thicker flakes that were calculated as one sheet, it was 0.34 eV off against 0.42, a gain that rests on one laboratory's series, with only 5 of 14 large calculated changes measured at half their size or more. One more measured contact gave no result, as its relaxation didn't settle. A later comparison, with one spectrum each of MoSSe, WSSe, PtTe₂, phosphorene, arsenene and PbI₂ (such as that of Sakano et al.), was worse: their hole barriers were 0.38 eV off (0.73 for phosphorene), and a change of channel 0.41 eV, against 0.73 for predicting none. Beyond those, only the dichalcogenides of Mo and W, PtSe₂, InSe and GaSe were compared. The other properties, the metallic compounds and most of the other contacts weren't.", "properties": {"electron barrier": {"bar": "missed, with an error of 0.23 eV in a change of contact in spectra, against 0.20 for predicting no change, though it met the bar in devices and, over all the spectra, for a change of channel", "least_change_taken_as_resolved": "0.45 eV"}, "hole barrier": {"bar": "missed, with an error of 0.23 eV in a change of contact in spectra, against 0.20 for predicting no change, though it met the bar in devices and, over all the spectra, for a change of channel", "least_change_taken_as_resolved": "0.45 eV"}}, "failed": {"a barrier's change between two contacts, against spectra": "an error in a change of 0.23 eV, against a bar of 0.40 and 0.20 for predicting no change, though it beat that against devices"}}, "limits": "This is an ideal, clean and static contact to an undoped sheet, unlike a metal that is evaporated straight onto one. The free sheet's edges are moved rigidly, which leaves out the contact's screening of the gap and the mixing of their states. Barriers read from transistors can be far lower. Only pure Fe, Co and Ni have spin, and no charge density wave is looked for, though a contact's free top layer can relax into one. The sheet can shift one thin slab's work function by up to about 0.3 eV.", "definitions": "The electron barrier is the sheet's conduction edge less the Fermi level, and the hole barrier the Fermi level less its valence edge. The spacing is between the two facing planes of atoms. The work of separation parts the two without letting either relax.", "free_sheet": {"structure": "1T", "lattice_A": [3.816, 3.816], "ionisation_energy_eV": 6.482, "electron_affinity_eV": 5.047}, "values": {"electron_barrier_eV": 0.22, "hole_barrier_eV": 1.215, "work_function_of_slab_underside_eV": 4.829, "work_function_of_bare_top_face_eV": 4.979, "vacuum_level_change_on_adding_sheet_eV": 0.293, "rigid_work_of_separation_J_per_m2": 0.253, "spacing_between_outer_planes_A": 3.391}, "cells": [{"contact_thickness": "2 layers", "contact_strains": [-0.0133, -0.0133], "area_A2": 163.96, "weight": 0.253, "values": {"electron_barrier_eV": 0.212, "hole_barrier_eV": 1.223, "work_function_of_slab_underside_eV": 4.823, "work_function_of_bare_top_face_eV": 4.985, "vacuum_level_change_on_adding_sheet_eV": 0.282, "rigid_work_of_separation_J_per_m2": 0.262, "spacing_between_outer_planes_A": 3.364}, "largest_force_eV_per_A": 0.034, "structure_from_learned_potential": {"cell_A": [[-3.816, 13.22, 0.0], [-9.54, -9.915, 0.0], [0.0, 0.0, 30.349]], "symbols": ["Sn", "Se", "Se", "Sn", "Se", "Se", "Sn", "Se", "Se", "Sn", "Se", "Se", "Sn", "Se", "Se", "Sn", "Se", "Se", "Sn", "Se", "Se", "Sn", "Se", "Se", "Sn", "Se", "Se", "Sn", "Se", "Se", "Sn", "Se", "Se", "Sn", "Se", "Se", "Sn", "Se", "Se", "Se", "Se", "Se", "Se", "Se", "Se", "Se", "Se", "Se", "Se", "Se", "Se", "Se", "Se", "Se", "Se", "Ta", "Ta", "Ta", "Ta", "Ta", "Ta", "Ta", "Ta", "Ta", "Ta", "Ta", "Ta", "Ta", "Ta", "Ta", "Ta", "Se", "Se", "Se", "Se", "Se", "Se", "Se", "Se", "Se", "Se", "Se", "Se", "Se", "Se", "Se", "Se", "Se", "Se", "Se", "Se", "Se", "Se", "Se", "Se", "Se", "Se", "Se", "Se", "Se", "Se", "Se", "Se", "Ta", "Ta", "Ta", "Ta", "Ta", "Ta", "Ta", "Ta", "Ta", "Ta", "Ta", "Ta", "Ta", "Ta", "Ta", "Ta", "Se", "Se", "Se", "Se", "Se", "Se", "Se", "Se", "Se", "Se", "Se", "Se", "Se", "Se", "Se", "Se"], "positions_A": [[-10.735, 4.103, 21.773], [-10.731, 6.309, 23.344], [-8.835, 5.202, 20.186], [-12.634, 7.411, 21.779], [-12.634, 9.613, 23.347], [-10.72, 8.508, 20.187], [-14.541, 10.712, 21.775], [-14.547, 12.914, 23.348], [-12.628, 11.81, 20.194], [-8.821, 7.41, 21.768], [-8.822, 9.615, 23.346], [-6.912, 8.519, 20.189], [-10.722, 10.716, 21.775], [-10.728, 12.92, 23.347], [-8.811, 11.829, 20.192], [-12.639, 14.018, 21.779], [-12.645, 16.224, 23.345], [-10.738, 15.126, 20.194], [-6.912, 10.719, 21.776], [-6.912, 12.926, 23.346], [-5.01, 11.821, 20.191], [-8.82, 14.027, 21.776], [-8.826, 16.229, 23.343], [-6.917, 15.142, 20.185], [-10.735, 17.326, 21.772], [-10.738, 19.53, 23.344], [-8.831, 18.44, 20.188], [-3.098, 10.713, 21.776], [-3.1, 12.92, 23.346], [-1.202, 11.806, 20.191], [-5.007, 14.025, 21.772], [-5.01, 16.227, 23.344], [-3.106, 15.124, 20.191], [-6.915, 17.33, 21.768], [-6.915, 19.524, 23.345], [-4.994, 18.433, 20.188], [-8.823, 20.631, 21.777], [-8.822, 22.834, 23.349], [-6.913, 21.726, 20.194], [-2.912, 9.95, 16.836], [-5.225, 7.468, 16.946], [-1.956, 6.57, 16.835], [-7.617, 5.013, 16.762], [-4.26, 4.174, 16.774], [-0.901, 3.278, 16.974], [-10.027, 2.488, 16.709], [-6.657, 1.689, 16.645], [-3.309, 0.794, 16.724], [0.021, 0.076, 16.967], [-9.112, -0.838, 16.67], [-5.719, -1.699, 16.672], [-2.324, -2.488, 16.835], [-8.15, -4.131, 16.808], [-4.752, -5.0, 16.787], [-7.204, -7.446, 16.958], [-3.419, 7.982, 15.157], [-5.644, 5.749, 15.132], [-2.178, 4.503, 15.198], [-8.186, 3.211, 15.123], [-4.568, 2.301, 15.142], [-1.253, 1.466, 15.169], [-10.708, 0.547, 15.128], [-7.17, -0.282, 15.099], [-3.662, -1.259, 15.13], [-4.216, 11.564, 15.2], [-9.709, -2.924, 15.142], [-6.263, -3.832, 15.16], [-6.534, 8.752, 15.148], [-8.607, -6.15, 15.17], [-9.324, 6.274, 15.19], [-11.577, 3.987, 15.159], [-10.989, -1.395, 13.502], [-3.73, 6.028, 13.535], [-9.997, -4.737, 13.424], [-6.165, 3.635, 13.576], [-2.781, 2.74, 13.429], [-9.053, -7.961, 13.366], [-8.623, 1.13, 13.551], [-5.195, 0.271, 13.567], [-1.882, -0.493, 13.483], [-11.927, 2.001, 13.448], [-7.656, -2.27, 13.565], [-4.298, -3.096, 13.537], [-4.728, 9.462, 13.542], [-6.726, -5.56, 13.409], [-7.216, 6.892, 13.537], [-9.6, 4.427, 13.433], [-2.862, 9.915, 10.309], [-5.247, 7.436, 10.309], [-1.908, 6.61, 10.309], [-7.632, 4.957, 10.309], [-4.293, 4.131, 10.309], [-0.954, 3.305, 10.309], [-10.018, 2.479, 10.309], [-6.678, 1.652, 10.309], [-3.339, 0.826, 10.309], [0.0, 0.0, 10.309], [-9.063, -0.826, 10.309], [-5.724, -1.652, 10.309], [-2.385, -2.479, 10.309], [-8.109, -4.131, 10.309], [-4.77, -4.957, 10.309], [-7.155, -7.436, 10.309], [-3.339, 7.987, 8.657], [-5.724, 5.508, 8.657], [-2.385, 4.682, 8.657], [-8.109, 3.03, 8.657], [-4.77, 2.203, 8.657], [-1.431, 1.377, 8.657], [-10.494, 0.551, 8.657], [-7.155, -0.275, 8.657], [-3.816, -1.102, 8.657], [-4.293, 11.292, 8.657], [-9.54, -2.754, 8.657], [-6.201, -3.58, 8.657], [-6.678, 8.813, 8.657], [-8.586, -6.059, 8.657], [-9.063, 6.334, 8.657], [-11.449, 3.856, 8.657], [-10.972, -1.377, 7.0], [-3.816, 6.059, 7.0], [-10.018, -4.682, 7.0], [-6.201, 3.58, 7.0], [-2.862, 2.754, 7.0], [-9.063, -7.987, 7.0], [-8.586, 1.102, 7.0], [-5.247, 0.275, 7.0], [-1.908, -0.551, 7.0], [-11.926, 1.928, 7.0], [-7.632, -2.203, 7.0], [-4.293, -3.03, 7.0], [-4.77, 9.364, 7.0], [-6.678, -5.508, 7.0], [-7.155, 6.885, 7.0], [-9.54, 4.407, 7.0]]}, "structure_after_dft": {"cell_A": [[-3.816, 13.22, 0.0], [-9.54, -9.915, 0.0], [0.0, 0.0, 30.349]], "symbols": ["Sn", "Se", "Se", "Sn", "Se", "Se", "Sn", "Se", "Se", "Sn", "Se", "Se", "Sn", "Se", "Se", "Sn", "Se", "Se", "Sn", "Se", "Se", "Sn", "Se", "Se", "Sn", "Se", "Se", "Sn", "Se", "Se", "Sn", "Se", "Se", "Sn", "Se", "Se", "Sn", "Se", "Se", "Se", "Se", "Se", "Se", "Se", "Se", "Se", "Se", "Se", "Se", "Se", "Se", "Se", "Se", "Se", "Se", "Ta", "Ta", "Ta", "Ta", "Ta", "Ta", "Ta", "Ta", "Ta", "Ta", "Ta", "Ta", "Ta", "Ta", "Ta", "Ta", "Se", "Se", "Se", "Se", "Se", "Se", "Se", "Se", "Se", "Se", "Se", "Se", "Se", "Se", "Se", "Se", "Se", "Se", "Se", "Se", "Se", "Se", "Se", "Se", "Se", "Se", "Se", "Se", "Se", "Se", "Se", "Se", "Ta", "Ta", "Ta", "Ta", "Ta", "Ta", "Ta", "Ta", "Ta", "Ta", "Ta", "Ta", "Ta", "Ta", "Ta", "Ta", "Se", "Se", "Se", "Se", "Se", "Se", "Se", "Se", "Se", "Se", "Se", "Se", "Se", "Se", "Se", "Se"], "positions_A": [[-10.754, 4.104, 21.737], [-10.746, 6.317, 23.302], [-8.86, 5.194, 20.14], [-12.653, 7.409, 21.723], [-12.651, 9.608, 23.297], [-10.734, 8.508, 20.131], [-14.56, 10.708, 21.719], [-14.564, 12.906, 23.303], [-12.64, 11.809, 20.148], [-8.84, 7.411, 21.712], [-8.835, 9.615, 23.294], [-6.928, 8.52, 20.128], [-10.74, 10.715, 21.724], [-10.743, 12.917, 23.306], [-8.827, 11.834, 20.144], [-12.656, 14.017, 21.738], [-12.66, 16.226, 23.309], [-10.761, 15.123, 20.152], [-6.927, 10.72, 21.72], [-6.928, 12.924, 23.305], [-5.023, 11.825, 20.145], [-8.839, 14.027, 21.73], [-8.842, 16.231, 23.299], [-6.934, 15.141, 20.142], [-10.755, 17.327, 21.724], [-10.753, 19.536, 23.291], [-8.855, 18.434, 20.132], [-3.116, 10.71, 21.729], [-3.115, 12.915, 23.313], [-1.218, 11.8, 20.153], [-5.022, 14.025, 21.736], [-5.026, 16.231, 23.303], [-3.122, 15.116, 20.15], [-6.933, 17.33, 21.716], [-6.935, 19.523, 23.291], [-5.01, 18.428, 20.131], [-8.842, 20.63, 21.71], [-8.838, 22.828, 23.297], [-6.927, 21.722, 20.135], [-2.896, 9.958, 16.804], [-5.225, 7.456, 16.867], [-1.942, 6.578, 16.783], [-7.624, 5.0, 16.752], [-4.244, 4.141, 16.748], [-0.912, 3.255, 16.942], [-10.036, 2.515, 16.727], [-6.652, 1.689, 16.593], [-3.276, 0.803, 16.746], [0.028, 0.04, 16.942], [-9.138, -0.833, 16.647], [-5.683, -1.702, 16.622], [-2.322, -2.481, 16.812], [-8.134, -4.171, 16.747], [-4.752, -5.002, 16.766], [-7.189, -7.453, 16.934], [-3.388, 8.026, 15.129], [-5.666, 5.65, 15.118], [-2.167, 4.519, 15.161], [-8.221, 3.203, 15.087], [-4.537, 2.246, 15.102], [-1.224, 1.41, 15.123], [-10.701, 0.668, 15.086], [-7.203, -0.33, 15.12], [-3.575, -1.137, 15.084], [-4.222, 11.528, 15.146], [-9.654, -2.933, 15.097], [-6.228, -3.808, 15.116], [-6.571, 8.819, 15.128], [-8.628, -6.249, 15.13], [-9.302, 6.274, 15.154], [-11.594, 3.978, 15.12], [-10.974, -1.37, 13.503], [-3.741, 6.038, 13.544], [-9.981, -4.754, 13.394], [-6.165, 3.604, 13.555], [-2.767, 2.74, 13.402], [-9.055, -7.984, 13.29], [-8.612, 1.128, 13.518], [-5.206, 0.265, 13.54], [-1.846, -0.499, 13.386], [-11.945, 2.009, 13.377], [-7.646, -2.26, 13.505], [-4.286, -3.052, 13.519], [-4.74, 9.434, 13.504], [-6.728, -5.566, 13.394], [-7.198, 6.89, 13.55], [-9.604, 4.432, 13.396], [-2.862, 9.915, 10.383], [-5.247, 7.436, 10.383], [-1.908, 6.61, 10.383], [-7.632, 4.957, 10.383], [-4.293, 4.131, 10.383], [-0.954, 3.305, 10.383], [-10.018, 2.479, 10.383], [-6.678, 1.652, 10.383], [-3.339, 0.826, 10.383], [0.0, 0.0, 10.383], [-9.063, -0.826, 10.383], [-5.724, -1.652, 10.383], [-2.385, -2.479, 10.383], [-8.109, -4.131, 10.383], [-4.77, -4.957, 10.383], [-7.155, -7.436, 10.383], [-3.339, 7.987, 8.734], [-5.724, 5.508, 8.734], [-2.385, 4.682, 8.734], [-8.109, 3.03, 8.734], [-4.77, 2.203, 8.734], [-1.431, 1.377, 8.734], [-10.494, 0.551, 8.734], [-7.155, -0.275, 8.734], [-3.816, -1.102, 8.734], [-4.293, 11.292, 8.734], [-9.54, -2.754, 8.734], [-6.201, -3.58, 8.734], [-6.678, 8.813, 8.734], [-8.586, -6.059, 8.734], [-9.063, 6.334, 8.734], [-11.449, 3.856, 8.734], [-10.972, -1.377, 7.077], [-3.816, 6.059, 7.077], [-10.018, -4.682, 7.077], [-6.201, 3.58, 7.077], [-2.862, 2.754, 7.077], [-9.063, -7.987, 7.077], [-8.586, 1.102, 7.077], [-5.247, 0.275, 7.077], [-1.908, -0.551, 7.077], [-11.926, 1.928, 7.077], [-7.632, -2.203, 7.077], [-4.293, -3.03, 7.077], [-4.77, 9.364, 7.077], [-6.678, -5.508, 7.077], [-7.155, 6.885, 7.077], [-9.54, 4.407, 7.077]]}}, {"contact_thickness": "2 layers", "contact_strains": [0.0045, 0.0045], "area_A2": 201.79, "weight": 0.747, "values": {"electron_barrier_eV": 0.223, "hole_barrier_eV": 1.212, "work_function_of_slab_underside_eV": 4.83, "work_function_of_bare_top_face_eV": 4.977, "vacuum_level_change_on_adding_sheet_eV": 0.297, "rigid_work_of_separation_J_per_m2": 0.251, "spacing_between_outer_planes_A": 3.401}, "largest_force_eV_per_A": 0.081, "structure_from_learned_potential": {"cell_A": [[15.265, 0.0, 0.0], [-7.632, 13.22, 0.0], [0.0, 0.0, 30.26]], "symbols": ["Sn", "Se", "Se", "Sn", "Se", "Se", "Sn", "Se", "Se", "Sn", "Se", "Se", "Sn", "Se", "Se", "Sn", "Se", "Se", "Sn", "Se", "Se", "Sn", "Se", "Se", "Sn", "Se", "Se", "Sn", "Se", "Se", "Sn", "Se", "Se", "Sn", "Se", "Se", "Sn", "Se", "Se", "Sn", "Se", "Se", "Sn", "Se", "Se", "Sn", "Se", "Se", "Se", "Se", "Se", "Se", "Se", "Se", "Se", "Se", "Se", "Se", "Se", "Se", "Se", "Se", "Se", "Se", "Se", "Se", "Se", "Ta", "Ta", "Ta", "Ta", "Ta", "Ta", "Ta", "Ta", "Ta", "Ta", "Ta", "Ta", "Ta", "Ta", "Ta", "Ta", "Ta", "Ta", "Ta", "Se", "Se", "Se", "Se", "Se", "Se", "Se", "Se", "Se", "Se", "Se", "Se", "Se", "Se", "Se", "Se", "Se", "Se", "Se", "Se", "Se", "Se", "Se", "Se", "Se", "Se", "Se", "Se", "Se", "Se", "Se", "Se", "Se", "Se", "Se", "Se", "Se", "Se", "Ta", "Ta", "Ta", "Ta", "Ta", "Ta", "Ta", "Ta", "Ta", "Ta", "Ta", "Ta", "Ta", "Ta", "Ta", "Ta", "Ta", "Ta", "Ta", "Se", "Se", "Se", "Se", "Se", "Se", "Se", "Se", "Se", "Se", "Se", "Se", "Se", "Se", "Se", "Se", "Se", "Se", "Se"], "positions_A": [[12.384, 0.072, 21.698], [12.378, 2.275, 23.26], [14.285, 1.176, 20.101], [10.474, 3.372, 21.674], [10.468, 5.572, 23.248], [12.396, 4.474, 20.106], [8.564, 6.676, 21.667], [8.564, 8.876, 23.25], [10.471, 7.776, 20.1], [6.663, 9.979, 21.682], [6.66, 12.183, 23.259], [8.567, 11.091, 20.096], [16.197, 0.065, 21.684], [16.205, 2.272, 23.251], [18.106, 1.155, 20.097], [14.295, 3.371, 21.689], [14.297, 5.58, 23.254], [16.19, 4.471, 20.089], [12.382, 6.678, 21.691], [12.378, 8.883, 23.256], [14.28, 7.79, 20.1], [10.474, 9.984, 21.683], [10.474, 12.184, 23.256], [12.381, 11.087, 20.094], [20.017, 0.065, 21.681], [20.013, 2.274, 23.242], [21.933, 1.175, 20.1], [18.107, 3.371, 21.666], [18.11, 5.576, 23.233], [20.008, 4.471, 20.077], [16.202, 6.677, 21.669], [16.198, 8.874, 23.251], [18.102, 7.784, 20.076], [14.29, 9.985, 21.682], [14.292, 12.187, 23.251], [16.198, 11.078, 20.092], [23.838, 0.065, 21.678], [23.832, 2.275, 23.247], [25.742, 1.166, 20.096], [21.926, 3.376, 21.672], [21.914, 5.58, 23.232], [23.832, 4.48, 20.08], [20.013, 6.68, 21.647], [20.015, 8.868, 23.242], [21.931, 7.79, 20.075], [18.103, 9.977, 21.686], [18.101, 12.183, 23.258], [20.012, 11.092, 20.119], [-4.363, 11.882, 16.636], [-3.928, 8.324, 16.675], [-1.225, 10.406, 16.812], [1.547, 12.545, 16.715], [-0.803, 6.972, 16.631], [2.05, 9.062, 16.559], [4.852, 11.108, 16.666], [-0.351, 3.41, 16.698], [2.352, 5.487, 16.792], [5.162, 7.601, 16.65], [7.999, 9.729, 16.665], [-0.026, -0.113, 16.758], [2.752, 2.092, 16.678], [5.618, 4.176, 16.596], [8.522, 6.271, 16.602], [6.038, 0.67, 16.688], [8.801, 2.686, 16.8], [11.586, 4.816, 16.685], [12.069, 1.436, 16.658], [-3.154, 10.209, 15.048], [-2.76, 6.511, 15.042], [-0.037, 8.974, 15.068], [2.888, 11.193, 15.082], [0.381, 5.308, 15.057], [3.044, 7.144, 15.049], [5.935, 9.405, 15.0], [0.697, 1.581, 15.061], [3.511, 3.938, 15.031], [6.538, 6.071, 15.112], [9.425, 8.372, 15.077], [-6.341, 11.59, 15.074], [4.107, 0.703, 15.056], [6.884, 2.498, 15.046], [9.546, 4.324, 15.049], [-0.532, 12.115, 15.058], [10.038, 1.152, 15.06], [12.989, 3.394, 15.073], [5.581, 13.026, 15.066], [-2.446, 12.108, 13.422], [-1.992, 8.534, 13.464], [0.863, 10.701, 13.432], [3.651, 12.824, 13.333], [1.147, 7.192, 13.423], [3.942, 9.251, 13.524], [6.838, 11.331, 13.507], [1.552, 3.626, 13.465], [4.456, 5.782, 13.452], [7.304, 7.898, 13.47], [-5.148, 10.032, 13.341], [2.06, 0.214, 13.426], [4.852, 2.396, 13.367], [7.616, 4.401, 13.415], [10.415, 6.459, 13.56], [8.023, 0.858, 13.462], [10.905, 2.98, 13.424], [-1.566, 5.093, 13.311], [14.044, 1.626, 13.413], [-4.419, 11.828, 10.245], [-4.017, 8.349, 10.245], [-1.205, 10.437, 10.245], [1.607, 12.524, 10.245], [-0.803, 6.958, 10.245], [2.009, 9.045, 10.245], [4.82, 11.132, 10.245], [-0.402, 3.479, 10.245], [2.41, 5.566, 10.245], [5.222, 7.654, 10.245], [8.034, 9.741, 10.245], [0.0, 0.0, 10.245], [2.812, 2.087, 10.245], [5.624, 4.175, 10.245], [8.436, 6.262, 10.245], [6.026, 0.696, 10.245], [8.838, 2.783, 10.245], [11.649, 4.87, 10.245], [12.051, 1.392, 10.245], [-3.214, 10.205, 8.623], [-2.812, 6.726, 8.623], [0.0, 8.813, 8.623], [2.812, 10.9, 8.623], [0.402, 5.334, 8.623], [3.214, 7.422, 8.623], [6.026, 9.509, 8.623], [0.803, 1.855, 8.623], [3.615, 3.943, 8.623], [6.427, 6.03, 8.623], [9.239, 8.117, 8.623], [-6.427, 11.596, 8.623], [4.017, 0.464, 8.623], [6.829, 2.551, 8.623], [9.641, 4.638, 8.623], [-0.402, 12.292, 8.623], [10.043, 1.16, 8.623], [12.854, 3.247, 8.623], [5.624, 12.988, 8.623], [-2.41, 12.06, 7.0], [-2.009, 8.581, 7.0], [0.803, 10.668, 7.0], [3.615, 12.756, 7.0], [1.205, 7.19, 7.0], [4.017, 9.277, 7.0], [6.829, 11.364, 7.0], [1.607, 3.711, 7.0], [4.419, 5.798, 7.0], [7.231, 7.885, 7.0], [-5.222, 9.973, 7.0], [2.009, 0.232, 7.0], [4.82, 2.319, 7.0], [7.632, 4.407, 7.0], [10.444, 6.494, 7.0], [8.034, 0.928, 7.0], [10.846, 3.015, 7.0], [-1.607, 5.102, 7.0], [14.06, 1.624, 7.0]]}, "structure_after_dft": {"cell_A": [[15.265, 0.0, 0.0], [-7.632, 13.22, 0.0], [0.0, 0.0, 30.26]], "symbols": ["Sn", "Se", "Se", "Sn", "Se", "Se", "Sn", "Se", "Se", "Sn", "Se", "Se", "Sn", "Se", "Se", "Sn", "Se", "Se", "Sn", "Se", "Se", "Sn", "Se", "Se", "Sn", "Se", "Se", "Sn", "Se", "Se", "Sn", "Se", "Se", "Sn", "Se", "Se", "Sn", "Se", "Se", "Sn", "Se", "Se", "Sn", "Se", "Se", "Sn", "Se", "Se", "Se", "Se", "Se", "Se", "Se", "Se", "Se", "Se", "Se", "Se", "Se", "Se", "Se", "Se", "Se", "Se", "Se", "Se", "Se", "Ta", "Ta", "Ta", "Ta", "Ta", "Ta", "Ta", "Ta", "Ta", "Ta", "Ta", "Ta", "Ta", "Ta", "Ta", "Ta", "Ta", "Ta", "Ta", "Se", "Se", "Se", "Se", "Se", "Se", "Se", "Se", "Se", "Se", "Se", "Se", "Se", "Se", "Se", "Se", "Se", "Se", "Se", "Se", "Se", "Se", "Se", "Se", "Se", "Se", "Se", "Se", "Se", "Se", "Se", "Se", "Se", "Se", "Se", "Se", "Se", "Se", "Ta", "Ta", "Ta", "Ta", "Ta", "Ta", "Ta", "Ta", "Ta", "Ta", "Ta", "Ta", "Ta", "Ta", "Ta", "Ta", "Ta", "Ta", "Ta", "Se", "Se", "Se", "Se", "Se", "Se", "Se", "Se", "Se", "Se", "Se", "Se", "Se", "Se", "Se", "Se", "Se", "Se", "Se"], "positions_A": [[12.389, 0.12, 21.655], [12.387, 2.324, 23.215], [14.291, 1.216, 20.055], [10.479, 3.417, 21.632], [10.493, 5.615, 23.215], [12.395, 4.516, 20.048], [8.572, 6.723, 21.656], [8.581, 8.929, 23.23], [10.464, 7.82, 20.064], [6.67, 10.028, 21.664], [6.667, 12.239, 23.231], [8.574, 11.143, 20.069], [16.206, 0.114, 21.647], [16.207, 2.323, 23.206], [18.119, 1.202, 20.057], [14.298, 3.418, 21.624], [14.308, 5.627, 23.192], [16.206, 4.511, 20.025], [12.39, 6.722, 21.628], [12.394, 8.925, 23.204], [14.286, 7.833, 20.031], [10.484, 10.033, 21.642], [10.489, 12.231, 23.224], [12.386, 11.132, 20.042], [20.022, 0.111, 21.64], [20.017, 2.319, 23.212], [21.939, 1.23, 20.066], [18.113, 3.419, 21.625], [18.102, 5.624, 23.197], [20.019, 4.523, 20.055], [16.208, 6.72, 21.598], [16.202, 8.912, 23.194], [18.127, 7.826, 20.034], [14.297, 10.026, 21.616], [14.303, 12.226, 23.201], [16.207, 11.121, 20.04], [23.845, 0.112, 21.632], [23.845, 2.316, 23.217], [25.749, 1.21, 20.048], [21.933, 3.423, 21.651], [21.921, 5.623, 23.222], [23.833, 4.538, 20.061], [20.02, 6.727, 21.633], [20.016, 8.919, 23.222], [21.94, 7.833, 20.064], [18.109, 10.023, 21.641], [18.104, 12.229, 23.218], [20.026, 11.133, 20.09], [-4.5, 11.872, 16.658], [-4.06, 8.395, 16.652], [-1.26, 10.523, 16.579], [1.634, 12.554, 16.717], [-0.836, 6.932, 16.501], [2.092, 9.047, 16.571], [4.854, 11.094, 16.681], [-0.465, 3.397, 16.576], [2.437, 5.511, 16.574], [5.306, 7.619, 16.625], [8.0, 9.723, 16.842], [-0.012, -0.108, 16.8], [2.771, 2.06, 16.581], [5.718, 4.147, 16.647], [8.525, 6.261, 16.632], [6.037, 0.692, 16.713], [8.802, 2.752, 16.886], [11.602, 4.868, 16.589], [12.001, 1.283, 16.576], [-3.5, 10.299, 15.003], [-3.015, 6.849, 14.954], [0.052, 8.974, 15.16], [2.929, 11.123, 15.008], [0.409, 5.154, 14.967], [3.434, 7.291, 14.996], [6.181, 9.59, 15.016], [0.658, 1.536, 15.021], [3.84, 3.784, 15.055], [6.638, 6.005, 15.014], [9.092, 8.337, 15.036], [-6.592, 11.468, 15.012], [4.137, 0.493, 15.027], [6.996, 2.46, 15.028], [9.516, 4.361, 15.052], [-0.277, 12.532, 15.014], [9.801, 1.282, 15.033], [12.594, 3.133, 15.048], [5.815, 12.806, 14.997], [-2.371, 12.038, 13.445], [-2.014, 8.626, 13.482], [0.835, 10.707, 13.457], [3.656, 12.852, 13.417], [1.222, 7.181, 13.54], [4.028, 9.288, 13.483], [6.814, 11.314, 13.21], [1.632, 3.59, 13.472], [4.49, 5.723, 13.39], [7.224, 7.879, 13.344], [-5.288, 9.991, 13.269], [2.023, 0.155, 13.438], [4.904, 2.272, 13.35], [7.635, 4.362, 13.316], [10.32, 6.476, 13.471], [8.034, 0.934, 13.202], [10.794, 2.988, 13.282], [-1.67, 5.081, 13.485], [14.014, 1.587, 13.396], [-4.419, 11.828, 10.323], [-4.017, 8.349, 10.323], [-1.205, 10.437, 10.323], [1.607, 12.524, 10.323], [-0.803, 6.958, 10.323], [2.009, 9.045, 10.323], [4.82, 11.132, 10.323], [-0.402, 3.479, 10.323], [2.41, 5.566, 10.323], [5.222, 7.654, 10.323], [8.034, 9.741, 10.323], [0.0, 0.0, 10.323], [2.812, 2.087, 10.323], [5.624, 4.175, 10.323], [8.436, 6.262, 10.323], [6.026, 0.696, 10.323], [8.838, 2.783, 10.323], [11.649, 4.87, 10.323], [12.051, 1.392, 10.323], [-3.214, 10.205, 8.7], [-2.812, 6.726, 8.7], [0.0, 8.813, 8.7], [2.812, 10.9, 8.7], [0.402, 5.334, 8.7], [3.214, 7.422, 8.7], [6.026, 9.509, 8.7], [0.803, 1.855, 8.7], [3.615, 3.943, 8.7], [6.427, 6.03, 8.7], [9.239, 8.117, 8.7], [-6.427, 11.596, 8.7], [4.017, 0.464, 8.7], [6.829, 2.551, 8.7], [9.641, 4.638, 8.7], [-0.402, 12.292, 8.7], [10.043, 1.16, 8.7], [12.854, 3.247, 8.7], [5.624, 12.988, 8.7], [-2.41, 12.06, 7.07], [-2.009, 8.581, 7.07], [0.803, 10.668, 7.07], [3.615, 12.756, 7.07], [1.205, 7.19, 7.07], [4.017, 9.277, 7.07], [6.829, 11.364, 7.07], [1.607, 3.711, 7.07], [4.419, 5.798, 7.07], [7.231, 7.885, 7.07], [-5.222, 9.973, 7.07], [2.009, 0.232, 7.07], [4.82, 2.319, 7.07], [7.632, 4.407, 7.07], [10.444, 6.494, 7.07], [8.034, 0.928, 7.07], [10.846, 3.015, 7.07], [-1.607, 5.102, 7.07], [14.06, 1.624, 7.07]]}}], "notes_on_the_results": {"notes": ["in the first cell, the contact's top layer has distorted, by up to 0.27 Å, as in a charge density wave that fits this cell or by the sheet's pull, while the slab's bottom was held flat, so the barriers include any change that this makes in the contact", "in the second cell, the contact's top layer has distorted, by up to 0.34 Å, as in a charge density wave that fits this cell or by the sheet's pull, while the slab's bottom was held flat, so the barriers include any change that this makes in the contact", "in the slab's own method the sheet's conduction edge lies at +0.03 eV from the Fermi level, so with 0.1 eV of smearing electrons enter that band and hold the Fermi level there; the electron barrier uses HSE06's edge with its spin–orbit shift, which lies at +0.19 eV from that one"]}, "run_times": ["starting structure from the learned potential PET-MAD, 2 runs (135 to 162 atoms): 76 to 124 s each on 16 vCPUs (Intel Xeon).", "r²SCAN+rVV10 relaxation in our DFT code, 4 runs (135 to 162 atoms): 3,275 to 5,849 s each on 60 vCPUs (AMD EPYC, Intel Xeon).", "r²SCAN+rVV10 single point in our DFT code, 2 runs (135 to 162 atoms): 367 to 982 s each on 60 vCPUs (AMD EPYC, Intel Xeon).", "r²SCAN+rVV10 single points on the whole and its two parts in our DFT code, 2 runs (135 to 162 atoms): 614 to 966 s each on 60 vCPUs (Intel Xeon).", "single point in r²SCAN+rVV10, in our DFT code, 2 runs (96 to 114 atoms): 187 to 396 s each on 32 vCPUs (AMD EPYC, Intel Xeon)."]}